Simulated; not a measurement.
{"formula": "La3BiO3", "space_group": "C2/m", "property": "electronic permittivity and Born charges", "method": {"name": "HSE06 perturbation theory, with the ions held, on the structure from r²SCAN", "program": "dft", "known_error": "In our tests of HSE06 on 19 crystals without moments, the electronic permittivity was typically 2% from the measured one, and at worst 35% too low."}, "notes": ["The structure's stability wasn't tested in HSE06.", "The values leave out spin–orbit coupling.", "The remaining notes are on the crystal's structure and ground state.", "With spin–orbit coupling a gap in r²SCAN is usually too narrow, so it needn't be nearer the real one than the gap without."], "caution": "Some of these results are doubtful; see the notes after them.", "structure": {"cell": {"a": 13.94, "b": 4.163, "c": 12.413, "beta": 118.75}, "sites": [["La", "4i", 0.1206, 0, 0.4426], ["La", "4i", 0.1284, 0, 0.9024], ["La", "4i", 0.3487, 0, 0.7951], ["Bi", "4i", 0.3772, 0, 0.3171], ["O", "4i", 0.0633, 0, 0.2007], ["O", "4i", 0.3105, 0, 0.5897], ["O", "4i", 0.3405, 0, 0.9885]], "relaxed_in": "r²SCAN", "starting_structure": "a guess, made by putting other elements into another crystal's structure, and relaxing or resizing it with learned potentials"}, "values": {"electronic_permittivity": null, "refractive_index": null, "principal_refractive_indices": null, "birefringence": null, "reflectance_below_the_gap": null, "electronic_polarisability_Å3_per_formula_unit": null, "electronic_permittivity_tensor": null, "born_charges_e": null}, "ground_state": {"method": "r²SCAN", "program": "dft", "energy_above_hull_meV_per_atom": 0, "magnetic_order": "none"}, "notes_on_the_results": {"notes": ["The numbers that follow are only as calculated, and are too unsure to count as results. The response to a field didn't converge with the k-points of our usual mesh, and no finer one was run.", "Electronic permittivity ε∞, with the ions held: 9.52 along b, and from 6.47 to 7.34 in the plane of a and c, with a mean of 7.78. Well below the gap and above the vibrations, the mean gives a refractive index of 2.789, and the birefringence is 0.541.", "Born charges in e, as means over directions, with their range over an element's sites: La +4.15 to +4.44, Bi −3.00, O −3.52 to −3.23.", "Where the gap without exact exchange is narrow or closed, as it is here, HSE06's electronic permittivity can be far off.", "The remaining notes are on the crystal's structure and ground state.", "At its size, the gap in r²SCAN is typically 20 to 40% too narrow, by our tests, and can be under half the real one."]}, "run_times": {"this_property": ["HSE06 single point (14 atoms, 36 k-points): 3.5 min on 16 vCPUs (AMD EPYC).", "HSE06 DFPT permittivity and Born charges with their ground state (14 atoms, 36 k-points): 27 min on 16 vCPUs (AMD EPYC).", "Together these used 8.1 vCPU-hours."]}}